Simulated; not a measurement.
{"formula": "Sc2Fe2C3", "space_group": "C2/m", "property": "plasma frequency and Fermi velocity", "method": {"name": "r²SCAN", "program": "The DFT code and BoltzTraP2 26.3.1", "known_error": "In our tests on 28 metals, its plasma frequencies missed the measured ones by 13% in the median and were mostly too high, most of all in the magnets Fe and FeSn, at 1.7 and 2.6 times the measured."}, "notes": ["BoltzTraP2 interpolated the bands from 1366 irreducible k-points. The sums over the Fermi surface are at 300 K, without spin–orbit coupling. The plasma frequency is Drude's, unscreened. All electrons are taken to have one mean free path λ, which isn't calculated. Correlations that make electrons heavier are left out.", "These are the figures of the magnetic order that is given, and can change much with that order.", "The remaining notes are on the crystal's structure and ground state.", "r²SCAN puts the magnetic metals Cr, Fe and Co too low in energy beside many of their compounds, so one that has been made can seem unstable, most of all where that element is among its competing phases.", "r²SCAN can give a metal moments that are too large, or that the real one lacks, and can choose the wrong order."], "caution": "Some of these results are doubtful; see the notes after them.", "values": {"plasma_frequency_eV": 1.38, "rms_fermi_velocity_1e5_m_per_s": 1.93, "resistivity_times_mean_free_path_1e-16_ohm_m2": 53.9, "lowest_plasma_frequency_eV": 1.13, "highest_plasma_frequency_eV": 1.51, "resistivity_times_mean_free_path_along_best_axis_1e-16_ohm_m2": 44.4, "resistivity_times_mean_free_path_along_worst_axis_1e-16_ohm_m2": 78.0}, "structure": {"cell": {"a": 10.523, "b": 3.159, "c": 5.329, "beta": 114.92}, "sites": [["Sc", "4i", 0.3924, 0, 0.1623], ["Fe", "4i", 0.1646, 0, 0.3257], ["C", "2a", 0, 0, 0], ["C", "4i", 0.2347, 0, 0.7177]], "relaxed_in": "r²SCAN", "starting_structure": "a calculated one, made by putting other elements into a structure from the Materials Project or the Crystallography Open Database and relaxing it with the learned potential PET-OMat"}, "ground_state": {"method": "r²SCAN", "program": "dft", "energy_above_hull_meV_per_atom": 86, "magnetic_order": "antiferromagnetic"}, "notes_on_the_results": {"notes": ["The plasma frequency is 1.51 eV along b, 1.46 at 27° from the normal to the ab plane and 1.13 at 7° from [10−1], with a root mean square of 1.38. On their own k-mesh, these sums have 0.22 states per eV and atom at the Fermi level.", "The resistivity times λ is 44.4 × 10⁻¹⁶ Ω m² along b, 49.2 at 28° from the normal to the ab plane and 78.0 at 7° from [10−1], with a harmonic mean of 53.9.", "In this method it has few carriers, whose number rests on a slight overlap of the bands, so these figures are only rough.", "The remaining notes are on the crystal's structure and ground state.", "In its magnetic order, a distortion shifts atoms by up to 0.01 Å, which is averaged out in the structure that is given."]}, "run_times": {"this_property": ["r²SCAN single point with band energies, 11 runs (28 atoms, 400 k-points, spin-polarised): from 74 s (bands at 73 k-points) to 2.9 min (bands at 320 k-points) on 16 vCPUs (AMD EPYC), summing to 22 min.", "BoltzTraP2, band interpolation and Boltzmann transport, 4 runs (28 atoms, 18 bands): from 5 s (73 irreducible k-points) to 14 s (1,366 irreducible k-points) on 4 vCPUs (AMD EPYC), summing to 31 s.", "Together these used 6.0 vCPU-hours."]}}